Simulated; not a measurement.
{"formula": "ZnCrP2O7", "space_group": "P-1", "property": "magnetic ground state among collinear orders", "method": {"name": "r²SCAN+U (U = 1 eV on Cr)", "program": "dft", "known_error": "On oxides and halides with a U in our tests, it told rightly whether a magnet has a net moment or is an antiferromagnet in 158 of 184, missed measured ordered moments by 0.3 μB on average, and gave an order to 10 of 11 that really have none. Its competing phases and elements may have used any of our builds. Put on one zero, their energies agreed within 0.13 meV per atom in nine of ten, but about one magnetic run in fifty ended in another state."}, "notes": ["The moments are spins alone, and a site's is that within a sphere whose radius is about 0.4 of its atom's shortest bond.", "In our tests on oxides, the gap in r²SCAN with a U missed measured ones by 0.5 eV on average, and was about as often too wide as too narrow."], "caution": "Some of these results are doubtful; see the notes after them.", "structure": {"cell": {"a": 6.24, "b": 6.359, "c": 7.136, "alpha": 69.93, "beta": 75.1, "gamma": 81.16}, "sites": [["Zn", "2i", 0.0681, 0.212, 0.3058], ["Cr", "2i", 0.3265, 0.407, 0.7256], ["P", "2i", 0.1656, 0.7106, 0.2649], ["P", "2i", 0.3921, 0.8626, 0.8202], ["O", "2i", 0.0054, 0.5619, 0.2468], ["O", "2i", 0.048, 0.87, 0.3847], ["O", "2i", 0.2528, 0.718, 0.7684], ["O", "2i", 0.257, 0.8761, 0.0446], ["O", "2i", 0.3494, 0.562, 0.3565], ["O", "2i", 0.385, 0.1032, 0.6879], ["O", "2i", 0.3789, 0.2458, 0.1533]], "relaxed_in": "r²SCAN+U (U = 1 eV on Cr)", "starting_structure": "a calculated one from the Materials Project"}, "values": {"magnetic_order": "antiferromagnetic", "kind_of_order_is_decided_in_this_method": true, "net_moment_μB_per_formula_unit": 0.0, "site_moments_μB": {"Cr": [3.06, -3.06]}, "list_of_orders": [{"order": "spins opposed in all of the Cr–Cr pairs at 3.32 Å, none at 5.18 Å, none at 5.46 Å and none at 5.82 Å", "energy_meV_per_magnetic_atom": -3.7}, {"order": "the ground state's order (spins opposed in all of the Cr–Cr pairs at 3.32 Å, all at 5.18 Å, all at 5.46 Å and all at 5.82 Å)", "energy_meV_per_magnetic_atom": -3.6}, {"order": "spins opposed in all of the Cr–Cr pairs at 3.32 Å, all at 5.18 Å, none at 5.46 Å and none at 5.82 Å", "energy_meV_per_magnetic_atom": -3.3}, {"order": "spins opposed in all of the Cr–Cr pairs at 3.32 Å, all at 5.18 Å, all at 5.46 Å and none at 5.82 Å", "energy_meV_per_magnetic_atom": -3.1}, {"order": "parallel spins", "energy_meV_per_magnetic_atom": 0}]}, "ground_state": {"method": "r²SCAN+U", "program": "dft", "energy_above_hull_meV_per_atom": 40}, "notes_on_the_results": {"notes": ["By their coarse meshes of k-points, the list's energies can be several meV off.", "Another structure of this formula, one from the Materials Project in space group P-1 too but with its atoms arranged differently, lies 12 meV per atom below the crystal.", "Spins are opposed in all of the Cr–Cr pairs at 3.32 Å. The spins form alternating (001) layers, 3.0 to 3.6 Å apart.", "This is the lowest state found from 16 collinear starts. The list's distances and energies, per Cr, are from rougher runs with fewer k-points, on the structure relaxed from parallel spins. With the full k-points, and relaxed only where that promised a gain, this state lies 3.6 meV per Cr below parallel spins. Relaxing this order promised next to no gain, so its structure is the one to which the parallel start relaxed. The order that is lowest in the list has no final run to set against this one, so the pattern of the opposed spins is in doubt. The list leaves out further states, from −3.0 up.", "The electrons with a U may settle in several states, and this is the lowest that a search found in this cell."]}}